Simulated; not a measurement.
{"formula": "YN", "space_group": "Fm-3m", "property": "lattice thermal conductivity", "of": {"temperature_K": 600}, "method": {"name": "the phonons' Boltzmann equation with three-phonon, four-phonon and isotope scattering, and wave-like tunnelling between branches, on forces from r²SCAN", "program": "The DFT code, phono3py 4.13 and FourPhonon 1.3, with our own scripts for the force constants", "known_error": "In our test of r²SCAN near 300 K on 7 crystals with such strongly damped phonons, it was typically a factor of 1.4 from the measured value, and mostly too low."}, "notes": ["In our runs in r²SCAN the transverse optical mode of such rare-earth nitrides was soft, and imaginary in LaN, NdN and SmN, whose measured structures are cubic. Other calculations also find cubic LaN unstable at 0 K, but stable at 500 K (Chen et al., arXiv:2104.12879). So the real mode may be much stiffer at room temperature, and any value that rests on it is doubtful.", "The conductivity is a mean over directions, for the perfect lattice as it is at 0 K, whether or not that survives to this temperature.", "The force constants were fitted to the forces in 72 randomly displaced supercells, with Born charges found by perturbation theory with r²SCAN.", "The strongest bonds set the cubic forces' share, which says little of a loosely held atom.", "The carriers' medians are weighted by the heat that each mode carries, and that of the free path needn't be the product of the other two. These medians follow whichever modes still carry the heat, so more scattering can raise them.", "Branches are counted from the lowest at each wavevector.", "The phonons' mesh has 9,261 wavevectors, and a listed mode's share of the heat is that of all its equivalent wavevectors together. The modes nearest Γ also stand for the longer waves that the mesh misses, so their shares, and those of the lowest frequencies, depend on the mesh.", "Tunnelling between branches is in the conductivity, and is left out of the shares of the heat and of the medians. Tunnelling isn't calculated again for any figure in grains, with one isotope or without four-phonon scattering.", "The grains' walls are taken to scatter every phonon.", "Wavevectors q are in the reciprocal axes of the conventional cell."], "caution": "Some of these results are doubtful; see the notes after them.", "values": {"conductivity_W_per_m_K": 9.6, "isotopically_pure_conductivity_W_per_m_K": 9.6, "conductivity_in_100_nm_grains_W_per_m_K": 6.9, "lattice_thermal_diffusivity_mm2_per_s": 3.6, "isochoric_heat_capacity_MJ_per_m3_K": 2.69, "heat_carriers": {"median_free_path_nm": 14, "median_speed_km_per_s": 4.1, "median_lifetime_ps": 3.1, "percent_of_heat_capacity_that_carries_half_the_heat": 2.1}, "frequency_below_which_heat_is_carried_cm-1": {"50%": 116, "90%": 323}, "percent_of_heat_by_frequency_cm-1": {"0 to 50": 24, "50 to 100": 19, "100 to 150": 19, "150 to 200": 15, "200 to 250": 6, "250 to 300": 5, "300 to 350": 5, "350 to 400": 4, "over 400": 3}, "percent_of_heat_by_branch": {"1": 16, "2": 33, "3": 38, "4": 4, "5": 6, "6": 2}, "modes_that_carry_the_most_heat": [{"branch": 3, "at": "q = (1/21, 1/21, 1/21)", "equivalent_wavevectors": 8, "frequency_cm-1": 43, "speed_km_per_s": 7.6, "lifetime_ps": 70, "percent_of_heat": 9.7}, {"branch": 2, "at": "q = (2/21, 0, 0)", "equivalent_wavevectors": 6, "frequency_cm-1": 30, "speed_km_per_s": 4.5, "lifetime_ps": 81, "percent_of_heat": 2.8}, {"branch": 1, "at": "q = (2/21, 0, 0)", "equivalent_wavevectors": 6, "frequency_cm-1": 30, "speed_km_per_s": 4.5, "lifetime_ps": 81, "percent_of_heat": 2.8}, {"branch": 3, "at": "q = (2/21, 2/21, 0)", "equivalent_wavevectors": 12, "frequency_cm-1": 69, "speed_km_per_s": 7.4, "lifetime_ps": 17, "percent_of_heat": 2.5}, {"branch": 2, "at": "q = (2/21, 2/21, 0)", "equivalent_wavevectors": 12, "frequency_cm-1": 42, "speed_km_per_s": 4.4, "lifetime_ps": 45, "percent_of_heat": 2.4}, {"branch": 3, "at": "q = (1/7, 1/21, 1/21)", "equivalent_wavevectors": 24, "frequency_cm-1": 80, "speed_km_per_s": 7.2, "lifetime_ps": 9.0, "percent_of_heat": 2.3}, {"branch": 2, "at": "q = (1/7, 1/21, 1/21)", "equivalent_wavevectors": 24, "frequency_cm-1": 48, "speed_km_per_s": 4.2, "lifetime_ps": 21, "percent_of_heat": 1.9}, {"branch": 3, "at": "q = (1/7, 1/7, 1/21)", "equivalent_wavevectors": 24, "frequency_cm-1": 106, "speed_km_per_s": 7.1, "lifetime_ps": 7.6, "percent_of_heat": 1.7}], "heat_capacity_weighted_anharmonic_linewidth_percent_of_frequency": 4.1, "cubic_forces_at_classical_thermal_displacements_percent_of_harmonic": 16, "four_phonon_percent_of_heat_carrying_phonons_scattering": 15, "tunnelling_percent_of_conductivity": 3}, "structure": {"cell": {"a": 4.896}, "sites": [["Y", "4a", 0, 0, 0], ["N", "4b", 0.5, 0.5, 0.5]], "relaxed_in": "r²SCAN", "starting_structure": "a measured one from the Crystallography Open Database"}, "ground_state": {"method": "r²SCAN", "program": "dft", "energy_above_hull_meV_per_atom": 0, "magnetic_order": "none"}, "notes_on_the_results": {"notes": ["The conductivity would be 18% higher without four-phonon scattering, and 1% lower in the relaxation-time approximation.", "Our own correction for the longest sound waves, which phono3py's mesh samples poorly, gives 9% of the conductivity.", "At 600 K its phonons are strongly damped. Heat then also shifts their frequencies, which is left out, and can change the value by a third or more.", "A separate calculation of its harmonic spectrum, by frozen waves, found no imaginary mode at its own wavevectors.", "The remaining notes are on the crystal's structure and ground state.", "At its size, the gap in r²SCAN is typically 20 to 40% too narrow, by our tests, and can be under half the real one."]}, "run_times": {"this_property": ["Drawing of randomly displaced supercells: 1 s on 4 vCPUs (AMD EPYC).", "r²SCAN single point, 72 runs: from 6 s (18 atoms, 20 k-points) to 42 s (32 atoms, 18 k-points) on 4 vCPUs, summing to 25 min.", "r²SCAN single point, 4 runs (30 atoms): from 6 s to 19 s (both of those: 32 k-points) on 16 vCPUs, summing to 47 s.", "r²SCAN DFPT permittivity and Born charges with their ground state (2 atoms, 9×9×9 k-mesh, 12×12×12 k-mesh for the field's response in a reduced basis): 17 s on 4 vCPUs (AMD EPYC).", "phono3py and FourPhonon, phonon Boltzmann transport with three-phonon scattering and randomly sampled four-phonon processes, after a fit of force constants to given forces (2 atoms, 9,261 three-phonon q-points): 52 s on 16 vCPUs (AMD EPYC).", "Together these used 2.1 vCPU-hours."]}}